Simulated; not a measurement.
{"fragment": "AlClI2", "formula": "AlClI2", "face": "η₂-CuAl(001)", "about": "Part of a network of reactions for the thermal atomic layer deposition of CuAl on itself. The slab was cut from the crystal at rev-vdW-DF2's lattice (a = 12.064, b = 4.085, c = 6.914 Å), and is 11.3 Å thick, with its lowest 70% of atoms held and Al and Cu outermost. That cell is monoclinic, with β = 124.9°. In rev-vdW-DF2 it had the lowest surface energy of 43 endings of 6 low-index faces that aren't polar, each in its smallest cell, at chemical potentials midway between those of the film's equilibria with its two neighbouring solids. In rev-vdW-DF2's tests of this slab with Cl, CO and an adatom, a finer k-mesh than the energies' moved an energy of adsorption by up to 0.02 eV (1.6%), a wider cell (where the site was the same) by 0.01 eV (1.1%), and more held layers by 0.05 eV (3.6%), where the percentages are of those energies' mean size. The film is taken to be this form of the crystal, though it may grow in another, or be amorphous.", "method": "Plane-wave PAW DFT. rev-vdW-DF2 made the structures and vibrations, from starts that learned potentials proposed, and r²SCAN+rVV10, optB88-vdW and RPBE are single points on those structures. optB88-vdW is close kin to rev-vdW-DF2, so their agreement shows little, and RPBE has no dispersion, so it binds large fragments too weakly. A star marks what is adsorbed. Each fragment is alone in its cell on a clean face, where a film that grows is crowded and rough. Energies are electronic, with no zero-point energy unless they say so. The slab is Al60Cu55, with its lowest 80 atoms held, in a cell of 1.23 nm² by 27.5 Å, with a dipole correction. Its k-mesh is 2×2 shifted for structures and 3×3 shifted for energies, which are extrapolated from a Gaussian smearing of 0.2 eV. Each energy had a search for lower electronic states. rev-vdW-DF2's also tested for a magnet, and the other methods have spin only where it found one. Free molecules and solids were relaxed in rev-vdW-DF2 too, in cells and meshes of their own, and each method has one cutoff for them and the slab. Atoms count as bonded within 1.22 times the sum of their covalent radii plus 0.1 Å, and hollows of different stacking aren't told apart. Wavenumbers are with the slab held still, so by the reduced mass the stretch of a bond to one of its atoms is too low, by up to about half where that atom is much the lighter.", "search": "The learned potential PET-MAD relaxed 112 starts, which were made by docking it at random sites. It then tried 64 changes to the lowest. Another learned potential relaxed 144 more starts. DFT relaxed 5 of the proposed structures.", "known_errors": ["Against 9 binding energies of H, O and small molecules on Ru, Rh and Ir, derived from measurements, the mean absolute error was 0.33 eV (29% of the mean size) in rev-vdW-DF2, 0.49 (43%) in r²SCAN+rVV10, 0.33 (29%) in optB88-vdW and 0.29 (25%) in RPBE. In rev-vdW-DF2, all of them were too strong. RPBE's error is mostly that of NH₃ and two alkanes, which it binds too weakly or not at all. In rev-vdW-DF2, 7 differences between them of over 0.2 eV (0.61 on average) were 25% off, and 100% had the right sign. So rev-vdW-DF2 missed our pass mark (0.2 eV and 25%, with differences under 50% off and 85% right in sign). Trends between faces are barely tested. No measured case had a halogen, a precursor or a large ligand, or was on Mo or a compound.", "In all 26 whole reactions that were checked against tabulated enthalpies (of metal halides, carbonyls and RuO₄), all four methods put the way from the gaseous precursor to the film too far uphill, by a mean 1.6 to 1.9 eV a molecule (47% to 57% of the mean size). Their spread doesn't show this error, and how it's shared among the steps is unknown.", "A random 75 early fragments were searched again, about three times as hard and from another seed. In rev-vdW-DF2 that found a state over 0.1 eV lower (3% of a mean formation energy) in 6 of them, by at most 0.8 eV. The larger ones among them had had about 50 to 65 starts on PET-MAD, where later ones have 112."], "first_starts_that_became_something_else_on_PET-MAD": {"AlClI* + I*": 4}, "adsorption_energy_eV": {"reaction": "AlClI2(g) → AlClI2*", "rev-vdW-DF2": -2.44, "r²SCAN+rVV10": -2.53, "optB88-vdW": -2.52, "RPBE": -1.45, "range": "1.08 eV, 48% of their mean size (0.09 eV without RPBE)", "signs": "agree"}, "formation_energy_eV": {"reaction": "Al(solid) + HCl(g) + 2 HI(g) → AlClI2* + 1.5 H2(g)", "rev-vdW-DF2": -5.24, "r²SCAN+rVV10": -5.45, "optB88-vdW": -5.58, "RPBE": -4.19, "range": "1.39 eV, 27% of their mean size (0.34 eV without RPBE)", "signs": "agree"}, "desorption": {"about": "Whole, by detailed balance with an ideal gas, assuming that every collision sticks with no barrier, on 15 sites a nm². It may react sooner. The adsorbate's atoms vibrate harmonically on a rigid slab, with imaginary modes and those under 50 cm⁻¹ raised to that, which understates the entropy of what is loosely bound.", "°C": [200, 300, 400], "rev-vdW-DF2_zero_point_change_on_adsorbing_eV": 0.01, "free_energy_of_adsorption_at_10_Pa_eV": {"rev-vdW-DF2": [-1.09, -0.82, -0.56], "r²SCAN+rVV10": [-1.18, -0.91, -0.65], "optB88-vdW": [-1.17, -0.9, -0.64], "RPBE": [-0.1, 0.17, 0.44]}, "log10_rate_constant_per_s": {"rev-vdW-DF2": [-7.9, -3.6, -0.6], "r²SCAN+rVV10": [-8.9, -4.4, -1.3], "optB88-vdW": [-8.8, -4.3, -1.2], "RPBE": [2.6, 5.1, 6.8], "range": [11.5, 9.5, 8.1], "range_without_RPBE": [1.0, 0.8, 0.7]}}, "in_rev-vdW-DF2": {"bonded": "Al to 1 Cu; I to 1 Al (×2)", "bonds_to_the_slab_Å": {"Al1–Cu(s)": [2.35], "I3–Al(s)": [2.76], "I4–Al(s)": [2.76]}, "own_bonds_Å": {"Al1–Cl2": 2.13, "Al1–I3": 2.74, "Al1–I4": 2.75}, "bader_charge_e": -0.41, "bader_charges_e": {"Al1": 1.87, "Cl2": -0.82, "I3": -0.73, "I4": -0.73}, "work_function_eV": {"clean": 4.09, "with_it": 4.74}, "d_band_centre_of_the_bonded_atoms_when_clean_eV": -3.45, "largest_move_of_a_slab_atom_Å": 0.32, "wavenumbers_cm-1": "24 29 31 58 76 78 86 90 141 218 255 490", "poses_and_their_eV_above_it_on_the_structures_mesh": [["Al to 1 Cu; I to 1 Al (×2)", 0.0], ["Al to 1 Al and 1 Cu; I to 1 Al (×2)", 0.06], ["Al to 1 Al and 1 Cu; Cl to 1 Al; I to 1 Al (×2)", 0.07], ["Al to 2 Al and 1 Cu; Cl to 1 Al; I to 1 Al", 0.07], ["Al to 1 Al and 1 Cu; Cl to 1 Al; I to 1 Al", 0.1]], "structure_Å": "Al1 0.00 0.00 2.28; Cl2 0.75 1.26 3.83; I3 -2.66 -0.45 2.78; I4 0.89 -2.55 2.78; Cu(s) 0.19 0.32 -0.04; Al(s) -2.32 0.07 0.09; Al(s) 1.18 -1.99 0.09"}, "run_times": ["a search for a fragment's poses with the learned potential PET-MAD (119 atoms): 600 s on 16 vCPUs (AMD EPYC).", "relaxations with a learned potential, and not DFT (119 atoms): 16 s on one shared H100.", "rev-vdW-DF2 relaxation of a slab, 6 runs (115 to 119 atoms): 75 to 356 s each on 16 vCPUs (AMD EPYC, Intel Xeon).", "rev-vdW-DF2 single point on a slab, with a search for lower electronic states, 4 runs (115 to 119 atoms): 61 to 1,594 s each on 16 vCPUs (Intel Xeon).", "r²SCAN+rVV10 single point on a slab, with a search for lower electronic states, 2 runs (115 to 119 atoms): 171 to 674 s each on 16 vCPUs (AMD EPYC, Intel Xeon).", "optB88-vdW single point on a slab, with a search for lower electronic states, 2 runs (115 to 119 atoms): 167 to 266 s each on 16 vCPUs (Intel Xeon).", "RPBE single point on a slab, with a search for lower electronic states, 2 runs (115 to 119 atoms): 43 to 72 s each on 16 vCPUs (AMD EPYC, Intel Xeon).", "rev-vdW-DF2 force constants of an adsorbate by finite differences in the DFT code (119 atoms): 1,073 s on 16 vCPUs (Intel Xeon)."]}